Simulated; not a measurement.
{"formula": "SrCo3Ge2", "space_group": "P6_3/mmc", "property": "optical response and colour of a metal", "method": {"name": "r²SCAN", "program": "dft", "known_error": "In our tests on 21 metals, its reflectance near 633 nm missed the measured one by 4 percentage points in the median, but by 19 to 28 in copper, TiN and AuAl₂, and in an earlier test by 38 in VN."}, "notes": ["The spectrum is that of independent particles, without local fields or spin–orbit coupling. The free electrons' damping isn't calculated, but taken as 0.1 eV. The transitions between bands are smeared by 0.1 eV, and their lifetimes, which would smooth peaks and dips, are left out.", "A reflectance is a flat surface's at normal incidence, and the colour is that of its mirror reflection in daylight. They and ε are means over polarisations. The film is free-standing and has that mean ε, and the sunlight is AM1.5G. The sphere is far smaller than the wavelength, and a value for a range is a mean over photon energy.", "These are the figures of the magnetic order that is given, and can change much with that order. The plasma energy and colour can be far off if the moments are false.", "The lowest plasmon is taken as the first energy at which ε₁ rises through zero with an ε₂ under 2, or under 5 if that zero is sharp. The strongest peak of energy loss can lie far higher. Over 8 eV ε₁ often grazes zero, so the plasmon can be many eV wide, and another zero could have counted. Its energy hasn't been tested against measurement.", "The remaining notes are on the crystal's structure and ground state.", "r²SCAN puts the magnetic metals Cr, Fe and Co too low in energy beside many of their compounds, so one that has been made can seem unstable, most of all where that element is among its competing phases.", "r²SCAN can give a metal moments that are too large, or that the real one lacks, and can choose the wrong order."], "structure": {"cell": {"a": 4.017, "c": 14.609}, "sites": [["Sr", "2b", 0, 0, 0.25], ["Co", "2a", 0, 0, 0], ["Co", "4f", "1/3", "2/3", 0.056], ["Ge", "4f", "1/3", "2/3", 0.605]], "relaxed_in": "r²SCAN", "starting_structure": "a calculated one from the Alexandria database"}, "values": {"unscreened_plasma_energy_of_free_electrons_eV": 3.44, "least_unscreened_plasma_energy_over_polarisations_eV": 1.21, "polarisation_of_plasmon_and_onset": "across c", "lowest_plasmon_eV": 14.83, "interband_onset_eV": null, "reflectance_percent": {"450 nm": 43, "550 nm": 45, "633 nm": 55, "650 nm": 55}, "permittivity_at_633_nm": {"ε1": -2.7, "ε2": 12}, "interband_ε2": {"0.5 eV": 63, "0.75 eV": 30, "1 eV": 37, "1.25 eV": 25, "1.5 eV": 21, "2 eV": 12, "3 eV": 9.5, "5 eV": 6.5}, "plasmonic_quality_−ε1/ε2_at_633_nm": 0.23, "colour_CIELAB": {"L*": 74, "a*": 7, "b*": 5, "C*": 8}, "sunlight_absorbed_by_an_opaque_piece_percent": 45, "daylight_through_a_10_nm_film_percent": 38, "width_of_hyperbolic_range_eV": 0.06, "absorption_of_a_small_sphere_in_water_um2_per_um3": {"400 to 700 nm": 21, "700 to 1350 nm": 5.8}, "mean_interband_ε2_from_800_to_2500_nm": 34}, "ground_state": {"method": "r²SCAN", "program": "dft", "energy_above_hull_meV_per_atom": 42, "magnetic_order": "antiferromagnetic"}, "notes_on_the_results": {"notes": ["The free electrons' plasma energy is 3.44 eV (4.1 across c and 1.2 along c). The plasmon is given for light polarised across c, where the crystal conducts best. That polarisation's ε₁ first rises through zero at 0.83 eV, but with an ε₂ of 32 that is too damped to count as a plasmon. The lowest zero that is sharp, or has little loss, is the plasmon at 14.83 eV.", "Up to 8 eV, the mean ε₂ of the transitions between bands has a local peak of 65 at 0.5 eV. For light polarised across c, the ε₂ of the transitions between bands is already over 1 at 0.3 eV, the lowest energy that is looked at, so no onset is given. A clear window, in which it stays under 1 just above the plasmon, is looked for only where the plasmon lies under 5 eV.", "At 633 nm, by axis, ε is −7.2 + 11i across c and 6.2 + 14i along c. Depending on the polarisation, it reflects 61% across c and 43% along c, a contrast of 18 points.", "The absorption of a small sphere of it in water has no strong, clear peak between 0.5 and 5 eV, but rises to 54 μm² per μm³ by 5 eV. The sphere's plasmon needs ε₁ near −3.5 and a small ε₂.", "From 0.3 eV, the lowest energy that is looked at, to 0.36 eV the crystal is hyperbolic: ε₁ is negative for one polarisation and positive for another, and in both larger in size than ε₂. The loss matters least at 0.30 eV, where ε is −116 + 87i across c and 65 + 46i along c. Its upper end is set by the negative ε₁, and just beyond it ε is −63 + 66i across c."]}, "run_times": {"this_property": ["r²SCAN single point with independent-particle optics (12 atoms, 576 k-points, 192 bands, k·p interpolation between the k-points, spin-polarised): 2.1 min on 16 vCPUs (Intel Xeon)."]}}